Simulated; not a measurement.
{"formula": "CaYZn10", "space_group": "Pmmm", "property": "optical response and colour of a metal", "method": {"name": "r²SCAN", "program": "dft", "known_error": "In our tests on 21 metals, its reflectance near 633 nm missed the measured one by 4 percentage points in the median, but by 19 to 28 in copper, TiN and AuAl₂, and in an earlier test by 38 in VN."}, "notes": ["The spectrum is that of independent particles, without local fields or spin–orbit coupling. The free electrons' damping isn't calculated, but taken as 0.1 eV. The transitions between bands are smeared by 0.1 eV, and their lifetimes, which would smooth peaks and dips, are left out.", "A reflectance is a flat surface's at normal incidence, and the colour is that of its mirror reflection in daylight. They and ε are means over polarisations. The film is free-standing and has that mean ε, and the sunlight is AM1.5G. The sphere is far smaller than the wavelength, and a value for a range is a mean over photon energy.", "The lowest plasmon is taken as the first energy at which ε₁ rises through zero with an ε₂ under 2, or under 5 if that zero is sharp. The strongest peak of energy loss can lie far higher. Over 8 eV ε₁ often grazes zero, so the plasmon can be many eV wide, and another zero could have counted. Its energy hasn't been tested against measurement."], "values": {"unscreened_plasma_energy_of_free_electrons_eV": 5.26, "least_unscreened_plasma_energy_over_polarisations_eV": 4.39, "polarisation_of_plasmon_and_onset": "along a", "lowest_plasmon_eV": 11.55, "interband_onset_eV": null, "reflectance_percent": {"450 nm": 60, "550 nm": 57, "633 nm": 57, "650 nm": 56}, "permittivity_at_633_nm": {"ε1": 0.7, "ε2": 25}, "interband_ε2": {"0.5 eV": 85, "0.75 eV": 34, "1 eV": 18, "1.25 eV": 14, "1.5 eV": 17, "2 eV": 25, "3 eV": 19, "5 eV": 6.1}, "colour_CIELAB": {"L*": 80, "a*": 1, "b*": -2, "C*": 2}, "sunlight_absorbed_by_an_opaque_piece_percent": 37, "daylight_through_a_10_nm_film_percent": 19, "width_of_hyperbolic_range_eV": 0.0, "absorption_of_a_small_sphere_in_water_um2_per_um3": {"400 to 700 nm": 12, "700 to 1350 nm": 6.4}, "mean_interband_ε2_from_800_to_2500_nm": 28}, "structure": {"cell": {"a": 4.155, "b": 5.29, "c": 9.158}, "sites": [["Ca", "1a", 0, 0, 0], ["Y", "1g", 0, 0.5, 0.5], ["Zn", "1d", 0.5, 0, 0.5], ["Zn", "1f", 0.5, 0.5, 0], ["Zn", "2q", 0, 0, 0.3316], ["Zn", "2r", 0, 0.5, 0.1656], ["Zn", "4v", 0.5, 0.2545, 0.2556]], "relaxed_in": "r²SCAN", "starting_structure": "a calculated one from the Alexandria database"}, "ground_state": {"method": "r²SCAN", "program": "dft", "energy_above_hull_meV_per_atom": 0, "magnetic_order": "none"}, "notes_on_the_results": {"notes": ["The free electrons' plasma energy is 5.26 eV (6.1 along a, 5.1 along b and 4.4 along c). The plasmon is given for light polarised along a, where the crystal conducts best. That polarisation's ε₁ first rises through zero at 1.67 eV, but with an ε₂ of 19 that is too damped to count as a plasmon. The lowest zero that is sharp, or has little loss, is the plasmon at 11.55 eV.", "Up to 8 eV, the mean ε₂ of the transitions between bands has a local peak of 25 at 2.0 eV. For light polarised along a, the ε₂ of the transitions between bands is already over 1 at 0.3 eV, the lowest energy that is looked at, so no onset is given. A clear window, in which it stays under 1 just above the plasmon, is looked for only where the plasmon lies under 5 eV.", "Between 0.5 and 5 eV, a small sphere of it in water absorbs with its most prominent peak at 1.38 eV, where its cross-section for each volume is 9.5 μm² per μm³ and ε is −4.1 + 13i for the polarisation that absorbs most. By 5 eV that cross-section has risen further, to 79. The sphere's plasmon needs ε₁ near −3.5 and a small ε₂.", "From 1.40 eV to 1.66 eV, ε₁ is negative for one polarisation and positive for another, and that is the widest of several such stretches. But to count as hyperbolic it has to be larger in size than ε₂ in both, and no such range is 0.05 eV wide. Within that stretch it comes nearest at 1.44 eV, where ε is −1.7 + 19i along a, 1.8 + 17i along b and −0.54 + 14i along c."]}, "run_times": {"this_property": ["r²SCAN single point with independent-particle optics (12 atoms, 288 k-points, 144-point k-mesh for the optics, 142 bands, k·p interpolation between the k-points): 2.1 min on 4 vCPUs (AMD EPYC)."]}}